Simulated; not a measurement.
{"series": "The Σ87 (11 -7 2)[11-2] symmetric tilt boundary in bcc crystals", "what_changes": "the crystal", "about": "These values are gathered from the members' own records, and the series may have further members that aren't given here. A pair of members is compared in the methods that have both. The methods disagree on it if two put it in opposite orders, each by more than any stated margin, and it's otherwise too close to tell if one is within that margin. Signs are counted likewise. A percentage is null where the mean size is within the margin. Agreement between methods doesn't show that they're right.", "quantities": [{"quantity": "the boundary's energy, in J/m²", "methods_and_checks": ["DFT at 0 K in the DFT code, on the lowest form that a search with potentials found, but for any that was set aside. r²SCAN relaxed it, and PBEsol and RPBE are single points, scaled to their own bulk volumes. The parted faces keep the boundary's repeat, with no larger reconstruction, and may keep part of the boundary. This sort missed its lab check, of clean boundaries in metals. The median of three of our higher-energy boundaries stood for a polycrystal. The energies were measured hot, and ours are at 0 K. Works of separation are unchecked."], "members": [{"member": "Mo", "r²SCAN": 2.206, "PBEsol": 2.174, "RPBE": 1.981}, {"member": "Ta", "note": "The grains are distorted even in their middles (an atom's neighbours lie up to 0.15 Å from their places), so the two boundaries interact. ", "r²SCAN": 1.517, "PBEsol": 1.555, "RPBE": 1.417}, {"member": "W", "r²SCAN": 2.888, "PBEsol": 2.782, "RPBE": 2.579}], "agreement": {"margin": 0.02, "all methods": {"on_each_member's_sign": {"agree": 3, "disagree": 0}, "on_each_pair's_order": {"agree": 3, "disagree": 0}}, "PBEsol against r²SCAN": {"on_each_member's_sign": {"agree": 3, "disagree": 0}, "on_each_pair's_order": {"agree": 3, "disagree": 0}, "mean_difference": -0.0333, "mean_absolute_difference_as_percent_of_the_mean_size": 2.7, "mean_absolute_difference_in_changes_between_members_as_percent_of_their_mean_size": 10.5}, "RPBE against r²SCAN": {"on_each_member's_sign": {"agree": 3, "disagree": 0}, "on_each_pair's_order": {"agree": 3, "disagree": 0}, "mean_difference": -0.211, "mean_absolute_difference_as_percent_of_the_mean_size": 9.6, "mean_absolute_difference_in_changes_between_members_as_percent_of_their_mean_size": 15.2}}}, {"quantity": "the work of separation, in J/m²", "methods_and_checks": ["DFT at 0 K in the DFT code, on the lowest form that a search with potentials found, but for any that was set aside. r²SCAN relaxed it, and PBEsol and RPBE are single points, scaled to their own bulk volumes. The parted faces keep the boundary's repeat, with no larger reconstruction, and may keep part of the boundary. This sort missed its lab check, of clean boundaries in metals. The median of three of our higher-energy boundaries stood for a polycrystal. The energies were measured hot, and ours are at 0 K. Works of separation are unchecked."], "members": [{"member": "Mo", "r²SCAN": 4.42, "PBEsol": 4.69, "RPBE": 3.8}, {"member": "Ta", "note": "The grains are distorted even in their middles (an atom's neighbours lie up to 0.15 Å from their places), so the two boundaries interact. ", "r²SCAN": 4.08, "PBEsol": 4.15, "RPBE": 3.46}, {"member": "W", "r²SCAN": 4.92, "PBEsol": 5.11, "RPBE": 4.26}], "agreement": {"margin": 0.04, "all methods": {"on_each_member's_sign": {"agree": 3, "disagree": 0}, "on_each_pair's_order": {"agree": 3, "disagree": 0}}, "PBEsol against r²SCAN": {"on_each_member's_sign": {"agree": 3, "disagree": 0}, "on_each_pair's_order": {"agree": 3, "disagree": 0}, "mean_difference": 0.177, "mean_absolute_difference_as_percent_of_the_mean_size": 3.9, "mean_absolute_difference_in_changes_between_members_as_percent_of_their_mean_size": 23.8}, "RPBE against r²SCAN": {"on_each_member's_sign": {"agree": 3, "disagree": 0}, "on_each_pair's_order": {"agree": 3, "disagree": 0}, "mean_difference": -0.633, "mean_absolute_difference_as_percent_of_the_mean_size": 14.2, "mean_absolute_difference_in_changes_between_members_as_percent_of_their_mean_size": 4.8}}}, {"quantity": "the excess volume, in Å³/Å²", "methods_and_checks": ["DFT at 0 K in the DFT code, on the lowest form that a search with potentials found, but for any that was set aside. r²SCAN relaxed it, and PBEsol and RPBE are single points, scaled to their own bulk volumes. The parted faces keep the boundary's repeat, with no larger reconstruction, and may keep part of the boundary. This sort missed its lab check, of clean boundaries in metals. The median of three of our higher-energy boundaries stood for a polycrystal. The energies were measured hot, and ours are at 0 K. Works of separation are unchecked."], "members": [{"member": "Mo", "r²SCAN": 0.29}, {"member": "Ta", "note": "The grains are distorted even in their middles (an atom's neighbours lie up to 0.15 Å from their places), so the two boundaries interact. ", "r²SCAN": 0.16}, {"member": "W", "r²SCAN": 0.36}]}]}